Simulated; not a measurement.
{"formula": "RbMgSbS3", "space_group": "P2_1/m", "property": "orbital make-up of the electronic states", "method": {"name": "r²SCAN+rVV10, with Löwdin's projections of the states", "program": "our DFT code", "known_error": "In our tests on 61 crystals, our DFT code and VASP agreed within 0.05 eV on a centre and 1 point on a share nine times in ten, but another choice of orbitals often changes a share by 10 to 60% of itself, and typically moves a centre by 0.1 eV, or by 0.3 for an early metal's d and 0.7 for a metal's p."}, "notes": ["Our DFT code projects the states on free atoms' orbitals, made orthogonal by Löwdin's method, and our own script averages over energy, so counts and shares are approximate.", "A shell's centre is the mean energy of the middle 80% of its filled states, over all its element's atoms, and its marks are the means around their 10% and 90% points. Its count includes its share of the bonds, so a formally empty shell has one too.", "Energies are from the valence-band top, and states are counted down to −17 eV. A shell may have gaps between its marks, so its centre is a mean and needn't be a level. Weight in a distant band can pull a mark far out, and the centre too.", "The shares of the highest filled and the lowest empty state are means over any states that are degenerate with them. Those within 0.3 eV can differ, since a flatter band nearby can outweigh that state.", "The rest of the states lies in shells that aren't named, such as most elements' outer s, or in no orbital, as between the atoms. Most metals' empty p shells aren't projected on, so their neighbours' counts and shares take in part of that weight.", "These states are calculated without spin–orbit coupling, which would split Rb 4p and Sb 5p.", "The remaining notes are on the crystal's structure and ground state.", "The gap in r²SCAN+rVV10 is typically 20 to 30% too narrow, by our tests."], "values": {"filled_shells": {"Rb 4p": {"electrons_per_atom": 6.0, "centre_eV": -10.26, "lower_mark_eV": -10.5, "upper_mark_eV": -10.2}, "Sb 5s": {"electrons_per_atom": 1.9, "centre_eV": -7.69, "lower_mark_eV": -13.0, "upper_mark_eV": -0.4}, "Sb 5p": {"electrons_per_atom": 2.3, "centre_eV": null, "lower_mark_eV": null, "upper_mark_eV": -1.6}, "S 3p": {"electrons_per_atom": 5.0, "centre_eV": -1.84, "lower_mark_eV": -4.1, "upper_mark_eV": -0.5}}, "shares_within_0.3_eV_of_the_valence_band_top_percent": {"S 3p": 75, "Sb 5s": 15, "Sb 5p": 7, "the rest": 4}, "shares_within_0.3_eV_of_the_conduction_band_bottom_percent": {"Sb 5p": 62, "S 3p": 16, "Sb 5s": 1, "the rest": 21}, "shares_of_the_highest_filled_state_percent": {"S 3p": 73, "Sb 5s": 14, "Sb 5p": 10, "the rest": 3}, "shares_of_the_lowest_empty_state_percent": {"Sb 5p": 65, "S 3p": 10, "the rest": 25}}, "structure": {"cell": {"a": 9.208, "b": 4.039, "c": 9.681, "beta": 102.3}, "sites": [["Rb", "2e", 0.1678, 0.25, 0.2091], ["Mg", "2e", 0.1016, 0.25, 0.5971], ["Sb", "2e", 0.644, 0.25, 0.1386], ["S", "2e", 0.1575, 0.25, 0.8578], ["S", "2e", 0.5799, 0.25, 0.8812], ["S", "2e", 0.8273, 0.25, 0.5097]], "relaxed_in": "r²SCAN+rVV10", "starting_structure": "a calculated one from the Alexandria database"}, "ground_state": {"method": "r²SCAN+rVV10", "program": "our DFT code", "energy_above_hull_meV_per_atom": 84, "magnetic_order": "none"}, "notes_on_the_results": {"notes": ["Part of Sb 5p lies far down, among the s bands, which pull its lower mark down to −11.6 eV, and can pull its centre too, which comes out at −4.06 eV, so neither is given as a value.", "The highest energy at which Rb 4p holds most of the states is −10.09 eV, and the next band begins 1.40 eV above that."]}, "run_times": {"this_property": ["Our DFT code, r²SCAN+rVV10 single point with density of states (12 atoms, 54 k-points, 588-point k-mesh for the density of states): 59 s on 16 vCPUs (Intel Xeon)."]}}